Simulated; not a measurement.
{"series": "SiH2OCH3* → CH3O* + SiH2*, on the clean faces of conductors", "what_changes": "the face", "about": "These values are gathered from the members' own records, and the series may have further members that aren't given here. A pair of members is compared in the methods that have both. The methods disagree on it if two put it in opposite orders, each by more than any stated margin, and it's otherwise too close to tell if one is within that margin. Signs are counted likewise. A percentage is null where the mean size is within the margin. Agreement between methods doesn't show that they're right.", "quantities": [{"quantity": "the reaction's energy, in eV", "methods_and_checks": ["Plane-wave PAW DFT. rev-vdW-DF2 made the structures and vibrations, from starts that learned potentials proposed, and r²SCAN+rVV10, optB88-vdW and RPBE are single points on those structures. optB88-vdW is close kin to rev-vdW-DF2, so their agreement shows little, and RPBE has no dispersion, so it binds large fragments too weakly. A star marks what is adsorbed. Each fragment is alone in its cell on a clean face, where a film that grows is crowded and rough. Energies are electronic, with no zero-point energy unless they say so. Against 9 binding energies of H, O and small molecules on Ru, Rh and Ir, derived from measurements, the mean absolute error was 0.33 eV (29% of the mean size) in rev-vdW-DF2, 0.49 (43%) in r²SCAN+rVV10, 0.33 (29%) in optB88-vdW and 0.29 (25%) in RPBE. In rev-vdW-DF2, all of them were too strong. RPBE's error is mostly that of NH₃ and two alkanes, which it binds too weakly or not at all. In rev-vdW-DF2, 7 differences between them of over 0.2 eV (0.61 on average) were 25% off, and 100% had the right sign. So rev-vdW-DF2 missed our pass mark (0.2 eV and 25%, with differences under 50% off and 85% right in sign). Trends between faces are barely tested. No measured case had a halogen, a precursor or a large ligand, or was on Mo or a compound."], "members": [{"member": "HfSi(210)", "rev-vdW-DF2": -0.07, "r²SCAN+rVV10": 0.03, "optB88-vdW": -0.11, "RPBE": -0.29}, {"member": "NbSi₂(10-12)", "note": "SiH2OCH3* moves an atom of the slab by 1.21 Å, so it doesn't simply lie on the face as that was cut.", "rev-vdW-DF2": -0.29, "r²SCAN+rVV10": -0.36, "optB88-vdW": -0.19, "RPBE": -0.36}, {"member": "TaSi₂(10-12)", "note": "SiH2OCH3* moves an atom of the slab by 1.19 Å, so it doesn't simply lie on the face as that was cut.", "rev-vdW-DF2": -0.18, "r²SCAN+rVV10": -0.26, "optB88-vdW": -0.08, "RPBE": -0.17}, {"member": "ZrSi₂(021)", "rev-vdW-DF2": -0.43, "r²SCAN+rVV10": -0.5, "optB88-vdW": -0.32, "RPBE": -0.37}], "agreement": {"margin": 0.05, "all methods but RPBE": {"on_each_member's_sign": {"agree": 3, "disagree": 0, "too_close_to_tell": 1}, "on_each_pair's_order": {"agree": 5, "disagree": 0, "too_close_to_tell": 1}}, "all methods": {"on_each_member's_sign": {"agree": 3, "disagree": 0, "too_close_to_tell": 1}, "on_each_pair's_order": {"agree": 4, "disagree": 1, "too_close_to_tell": 1}}, "r²SCAN+rVV10 against rev-vdW-DF2": {"on_each_member's_sign": {"agree": 3, "disagree": 0, "too_close_to_tell": 1}, "on_each_pair's_order": {"agree": 6, "disagree": 0}, "mean_difference": -0.03, "mean_absolute_difference_as_percent_of_the_mean_size": 33.0, "mean_absolute_difference_in_changes_between_members_as_percent_of_their_mean_size": 45.4}, "optB88-vdW against rev-vdW-DF2": {"on_each_member's_sign": {"agree": 4, "disagree": 0}, "on_each_pair's_order": {"agree": 5, "disagree": 0, "too_close_to_tell": 1}, "mean_difference": 0.0675, "mean_absolute_difference_as_percent_of_the_mean_size": 36.1, "mean_absolute_difference_in_changes_between_members_as_percent_of_their_mean_size": 37.8}, "RPBE against rev-vdW-DF2": {"on_each_member's_sign": {"agree": 4, "disagree": 0}, "on_each_pair's_order": {"agree": 4, "disagree": 1, "too_close_to_tell": 1}, "mean_difference": -0.055, "mean_absolute_difference_as_percent_of_the_mean_size": 37.1, "mean_absolute_difference_in_changes_between_members_as_percent_of_their_mean_size": 77.3}}}, {"quantity": "the barrier, as the rise from the reactants to the highest of them, the top and the products, in eV", "methods_and_checks": ["Plane-wave PAW DFT. rev-vdW-DF2 made the structures and vibrations, from starts that learned potentials proposed, and r²SCAN+rVV10, optB88-vdW and RPBE are single points on those structures. optB88-vdW is close kin to rev-vdW-DF2, so their agreement shows little, and RPBE has no dispersion, so it binds large fragments too weakly. A star marks what is adsorbed. Each fragment is alone in its cell on a clean face, where a film that grows is crowded and rough. Energies are electronic, with no zero-point energy unless they say so. Against 15 barriers of small molecules on Ru, Rh, Ir and NiAl, derived from measurements (three are those of functionals that match molecular beams, one of them RPBE), the mean absolute error was 0.41 eV (46% of the mean size) in rev-vdW-DF2, 0.50 (55%) in r²SCAN+rVV10, 0.35 (39%) in optB88-vdW and 0.16 (18%) in RPBE. On average rev-vdW-DF2 put the 7 from the gas 0.56 eV (77%) too low, the 5 splittings on the surface 0.29 eV (31%) too low and the 3 recombinations 0.28 eV (22%) too high. In rev-vdW-DF2, 29 differences between them of over 0.2 eV (0.87 on average) were 58% off, and 86% had the right sign. So rev-vdW-DF2 missed our pass mark (0.2 eV and 25%, with differences under 50% off and 85% right in sign). RPBE met it. Trends between faces are barely tested. No measured case had a halogen, a precursor or a large ligand, or was on Mo or a silicide."], "members": [{"member": "HfSi(210)", "rev-vdW-DF2": 0.53, "r²SCAN+rVV10": 0.7, "optB88-vdW": 0.5, "RPBE": 0.46}, {"member": "NbSi₂(10-12)", "note": "SiH2OCH3* moves an atom of the slab by 1.21 Å, so it doesn't simply lie on the face as that was cut.", "rev-vdW-DF2": 0.16, "r²SCAN+rVV10": 0.17, "optB88-vdW": 0.23, "RPBE": 0.17}, {"member": "TaSi₂(10-12)", "note": "SiH2OCH3* moves an atom of the slab by 1.19 Å, so it doesn't simply lie on the face as that was cut.", "rev-vdW-DF2": 0.2, "r²SCAN+rVV10": 0.2, "optB88-vdW": 0.27, "RPBE": 0.23}, {"member": "ZrSi₂(021)", "rev-vdW-DF2": 0.69, "r²SCAN+rVV10": 0.86, "optB88-vdW": 0.81, "RPBE": 0.78}], "agreement": {"margin": 0.05, "all methods but RPBE": {"on_each_member's_sign": {"agree": 4, "disagree": 0}, "on_each_pair's_order": {"agree": 5, "disagree": 0, "too_close_to_tell": 1}}, "all methods": {"on_each_member's_sign": {"agree": 4, "disagree": 0}, "on_each_pair's_order": {"agree": 5, "disagree": 0, "too_close_to_tell": 1}}, "r²SCAN+rVV10 against rev-vdW-DF2": {"on_each_member's_sign": {"agree": 4, "disagree": 0}, "on_each_pair's_order": {"agree": 5, "disagree": 0, "too_close_to_tell": 1}, "mean_difference": 0.0875, "mean_absolute_difference_as_percent_of_the_mean_size": 22.2, "mean_absolute_difference_in_changes_between_members_as_percent_of_their_mean_size": 34.9}, "optB88-vdW against rev-vdW-DF2": {"on_each_member's_sign": {"agree": 4, "disagree": 0}, "on_each_pair's_order": {"agree": 5, "disagree": 0, "too_close_to_tell": 1}, "mean_difference": 0.0575, "mean_absolute_difference_as_percent_of_the_mean_size": 18.4, "mean_absolute_difference_in_changes_between_members_as_percent_of_their_mean_size": 23.4}, "RPBE against rev-vdW-DF2": {"on_each_member's_sign": {"agree": 4, "disagree": 0}, "on_each_pair's_order": {"agree": 5, "disagree": 0, "too_close_to_tell": 1}, "mean_difference": 0.015, "mean_absolute_difference_as_percent_of_the_mean_size": 12.7, "mean_absolute_difference_in_changes_between_members_as_percent_of_their_mean_size": 26.0}}}]}